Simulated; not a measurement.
{"formula": "PON", "space_group": "Cc", "property": "band gap", "method": {"name": "HSE06, without phonons or spin–orbit coupling, but for the values that name the coupling", "program": "dft"}, "notes": ["Coordinates of k are in the reciprocal axes of the conventional cell."], "structure": {"cell": {"a": 6.555, "b": 6.573, "c": 4.619, "beta": 130.81}, "sites": [["P", "4a", 0, 0.1399, 0], ["O", "4a", 0.0717, 0.0609, 0.7476], ["N", "4a", 0.1921, 0.3201, 0.2515]], "relaxed_in": "r²SCAN", "starting_structure": "a calculated one from the Alexandria database"}, "values": {"band_gap_eV": 6.71, "gap_type": "indirect", "valence_top_at": "zone-boundary point k = (0, 1, 0)", "conduction_bottom_at": "Γ", "least_direct_gap_eV": 7.28, "least_direct_gap_at": "Γ", "band_gap_with_spin_orbit_eV": 6.71}, "ground_state": {"method": "r²SCAN", "program": "dft", "energy_above_hull_meV_per_atom": 0, "band_gap_eV": 5.77, "magnetic_order": "none"}, "notes_on_the_results": {"notes": ["Spin–orbit coupling doesn't change the gap in r²SCAN on this structure, and so is taken not to change HSE06's."], "on_the_method": {"known_error": "In our tests on 19 crystals other than halides to which it gave over 6 eV, HSE06 missed the measured gap, mostly an edge of absorption, by 0.65 eV on average, and was usually too narrow."}}, "run_times": {"this_property": ["HSE06 single point (6 atoms, 4×4×4 k-mesh): 7 s on 16 vCPUs (AMD EPYC).", "r²SCAN+SOC single point with band energies (6 atoms, 5×5×5 k-mesh, with a search for the band edges over many further k-points): 9 s on 16 vCPUs (AMD EPYC).", "Together these used 4.3 vCPU-minutes.", "Of these, the runs added for a study of the band edges with spin–orbit coupling (methods run: r²SCAN+SOC) used 2.4 vCPU-minutes.", "A calculation may also rest on runs that weren't added for it."]}}